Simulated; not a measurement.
{"formula": "SrGe(AsO4)2", "space_group": "C2/m", "property": "elastic stiffness", "method": {"name": "r²SCAN, from the stresses under strains of about 1% with the atoms relaxed, at 0 K", "program": "dft", "known_error": "In our tests of r²SCAN on semiconductors and insulators without moments, the bulk modulus was typically 6% from the measured one (167 crystals), and the shear modulus 4%, mostly too high (57)."}, "notes": ["The constants are the independent ones, in Voigt's notation, with x along a and y in the plane of a and b.", "The first three moduli are a polycrystal's, as Hill's means of Reuss's and Voigt's bounds, and they give the sound speeds and the Debye temperature. The hydrostatic bulk modulus is a single crystal's, in the limit of zero pressure. The minimum conductivity is Cahill's estimate of what vibrations alone would carry in the same solid fully disordered, at high temperature, and isn't the crystal's.", "An elastically stable crystal can still have unstable vibrations.", "The remaining notes are on the crystal's structure and ground state.", "The gap in r²SCAN is typically 20 to 30% too narrow, by our tests."], "structure": {"cell": {"a": 7.983, "b": 5.335, "c": 7.415, "beta": 93.96}, "sites": [["Sr", "2a", 0, 0, 0], ["Ge", "2c", 0, 0, 0.5], ["As", "4i", 0.3691, 0, 0.7053], ["O", "4i", 0.2308, 0, 0.5237], ["O", "4i", 0.3062, 0, 0.913], ["O", "8j", 0.006, 0.2411, 0.3112]], "relaxed_in": "r²SCAN", "starting_structure": "a calculated one, made by putting other elements into a structure from the Materials Project or the Crystallography Open Database and relaxing it with the learned potential PET-OMat"}, "values": {"bulk_modulus_GPa": 74.0, "shear_modulus_GPa": 50.9, "young_modulus_GPa": 124, "poisson_ratio": 0.22, "elastically_stable": true, "elastic_constants_GPa": {"C11": 115, "C12": 58.9, "C13": 29.9, "C22": 242, "C23": 47.7, "C33": 120, "C44": 54.8, "C55": 48.1, "C66": 52.1, "C15": -21.6, "C25": -16.7, "C35": -16.3, "C46": -14.9}, "density_g_per_cm3": 4.62, "hydrostatic_bulk_modulus_GPa": 64.5, "bulk_modulus_bounds_GPa": [64.5, 83.4], "shear_modulus_bounds_GPa": [48.1, 53.8], "universal_anisotropy_index": 0.89, "bulk_over_shear_modulus": 1.45, "young_moduli_along_x_y_z_GPa": [92.8, 203, 105], "linear_compressibilities_along_x_y_z_per_TPa": [7.32, 1.44, 6.75], "longitudinal_sound_speed_km_per_s": 5.54, "transverse_sound_speed_km_per_s": 3.32, "mean_sound_speed_km_per_s": 3.67, "debye_temperature_K": 464, "minimum_lattice_thermal_conductivity_W_per_m_K": 1.2}, "ground_state": {"method": "r²SCAN", "program": "dft", "energy_above_hull_meV_per_atom": 28, "magnetic_order": "none"}, "run_times": {"this_property": ["r²SCAN relaxation in a fixed cell for the elastic constants, 9 runs (12 atoms, 128 k-points): from 5 s (5 steps) to 24 s (6 steps) on 16 vCPUs (AMD EPYC), summing to 1.9 min."]}}